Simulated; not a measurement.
{"formula": "Rb3SrMg2Cl9", "space_group": "P-3m1", "property": "spin–orbit splittings at the band edges", "method": {"name": "r²SCAN with spin–orbit coupling", "program": "dft", "known_error": "In our tests on 11 semiconductors with no atom heavier than tellurium, r²SCAN's split-off energies were typically 5% under the measured ones (in Carrier and Wei, arXiv:cond-mat/0403409), while its gaps are usually too narrow, and its spin splittings have had only one test against measurement (Sakano et al., arXiv:1205.3005)."}, "notes": ["The bands, and so the gap, were made self-consistent with spin–orbit coupling, with no atom moved.", "The crystal has an inversion, which with time reversal keeps every level twofold, so no band's spins are split.", "The remaining notes are on the crystal's structure and ground state.", "The gap of a halide in r²SCAN+rVV10 is typically 25 to 35% too narrow, by our tests."], "structure": {"cell": {"a": 7.266, "c": 9.073}, "sites": [["Rb", "1a", 0, 0, 0], ["Rb", "2d", "1/3", "2/3", 0.3162], ["Sr", "1b", 0, 0, 0.5], ["Mg", "2d", "1/3", "2/3", 0.8462], ["Cl", "3e", 0.5, 0, 0], ["Cl", "6i", 0.1753, 0.8247, 0.6868]], "relaxed_in": "r²SCAN+rVV10", "starting_structure": "a calculated one from the Alexandria database"}, "values": {"r²SCAN_gap_without_the_coupling_eV": 5.73, "r²SCAN_gap_with_the_coupling_eV": 5.7, "valence_top_at": "A", "conduction_bottom_at": "Γ", "valence_split_off_energy_eV": 0.065, "valence_spin_splitting_meV": 0, "valence_spin_splitting_coefficient_α_eV_Å": 0, "conduction_spin_splitting_meV": 0, "conduction_spin_splitting_coefficient_α_eV_Å": 0}, "ground_state": {"method": "r²SCAN+rVV10", "program": "dft", "energy_above_hull_meV_per_atom": 34, "magnetic_order": "none"}, "notes_on_the_results": {"notes": ["Without the coupling, the valence edge at A has three levels within 4.6 meV. With it, the second pair of levels there lies 4.4 meV lower than the first, and the third 67 meV lower. That fits one threefold level which the crystal field has split, with a split-off energy of 65 meV, though the levels' orbitals weren't examined.", "Without the coupling, the conduction edge isn't a threefold level that lies clear of the other bands, so it gets no split-off energy."]}, "run_times": {"this_property": ["r²SCAN single point, 2 runs (15 atoms): 11 s (36 k-points) and 17 s (100 k-points) on 4 vCPUs (Intel Xeon).", "r²SCAN single point with band energies, 2 runs (15 atoms, 36 k-points): 12 s (bands at 6 k-points) and 18 s (bands at 24 k-points) on 4 vCPUs (Intel Xeon).", "r²SCAN+SOC single point with band energies (15 atoms, 36 k-points, with a search for the band edges over many further k-points): 16 s on 16 vCPUs (Intel Xeon).", "Together these used 8.1 vCPU-minutes."]}}